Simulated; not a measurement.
{"formula": "LaNiRhSi2", "space_group": "I-4m2", "property": "electric field gradients and quadrupole couplings", "method": {"name": "r²SCAN", "program": "our DFT code", "known_error": "In our tests on 74 crystals, none a known magnet or with a U, 83 quadrupole couplings lay typically 10% from the measured ones, but small ones can be far off, and in four salts with nearly degenerate d orbitals Fe's Mössbauer splittings were mostly 1.6 to 3 times too large."}, "notes": ["The gradients are for atoms at rest. Vzz is the tensor's principal value of largest size. A coupling is the size of eQVzz/h, for the isotope's tabulated quadrupole moment Q (Stone, IAEA, INDC(NDS)-0833, 2021).", "The gradient at Ni is less sure than the known error says. In our repeats of gradients over 0.3 × 10²¹ V/m² that passed our other checks, our DFT code's and VASP's sizes differed by over a quarter at 17 of 48 sites of Ni and 12 of 44 of Ir, against 4% of all others.", "The gradients are those of the magnetic state, whose order, uneven filling of the orbitals or slight distortion can give a site a gradient or an asymmetry that the structure's symmetry forbids. Where it makes a site's atoms differ, the largest is given. An NQR line leaves out the hyperfine field of that order, which would split it."], "caution": "Some of these results are doubtful; see the notes after them.", "structure": {"cell": {"a": 4.104, "c": 10.109}, "sites": [["La", "2a", 0, 0, 0], ["Ni", "2c", 0, 0.5, 0.25], ["Rh", "2d", 0, 0.5, 0.75], ["Si", "4e", 0, 0, 0.3702]], "relaxed_in": "r²SCAN", "starting_structure": "a calculated one from the Open Quantum Materials Database"}, "values": {"sites": {"La": {"Vzz_1e21_V_per_m2": -3.06, "asymmetry": 0.0, "Vzz_axis": "along c", "isotope": "139La", "quadrupole_coupling_size_MHz": 15.2, "highest_NQR_line_MHz": 3.26}, "Ni": {"Vzz_1e21_V_per_m2": -3.51, "asymmetry": 0.0, "isotope": "61Ni", "quadrupole_coupling_size_MHz": 13.7, "highest_NQR_line_MHz": 6.87}, "Rh": {"Vzz_1e21_V_per_m2": -4.92, "asymmetry": 0.0}, "Si": {"Vzz_1e21_V_per_m2": 2.64, "asymmetry": 0.51}}}, "ground_state": {"method": "r²SCAN", "program": "our DFT code", "energy_above_hull_meV_per_atom": 66, "magnetic_order": "ferromagnetic"}, "notes_on_the_results": {"notes": ["At Ni, Rh and Si, a coarser mesh of k-points may change the gradient by up to a quarter, or by 0.04 × 10²¹ V/m² where it is small.", "The remaining notes are on the crystal's structure and ground state.", "The crystal lies 66 meV per atom above another structure of this formula, one built by analogy with a form of LaNiRhSn₂, in space group P4/nmm.", "DFT often gives a metal weak moments that the real one lacks, so this one's may not be real."]}, "run_times": {"this_property": ["Our DFT code, r²SCAN single point with electric field gradients (5 atoms, 4,608 k-points, spin-polarised): 32 s on 16 vCPUs (AMD EPYC).", "Our DFT code, r²SCAN single point with electric field gradients (5 atoms, 2,304 k-points, spin-polarised): 3.0 min on 4 vCPUs (Intel Xeon).", "Together these used 21 vCPU-minutes."]}}